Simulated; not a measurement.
{"formula": "HfRh3", "space_group": "Pm-3m", "property": "sound speeds, the Debye temperature, and rough estimates of the thermal conductivity", "method": {"name": "Christoffel's equation for sound, starting from the crystal as relaxed in BEEF-vdW", "program": "VASP 6.6.1", "run_in": "BEEF-vdW", "by_quantity": ["Debye temperature, longitudinal speed of sound, transverse speed of sound: BEEF-vdW, from the elastic constants"], "in_general": "The elastic constants, from strained cells in the ground state's own method, give the speeds and the Debye temperature. Cahill's model gives the conductivity of a glass, and Slack's formula a rough one for the crystal, with no scattering calculated and the anharmonicity guessed from Poisson's ratio. In our test on 51 measured crystals, with r²SCAN's elastic constants, Slack's was typically off by a factor of 2.6, either way. The ground state's own program gives the stresses. Our own scripts fit the elastic constants to them, and apply the published formulas."}, "values": {"longitudinal_sound_speed_of_a_polycrystal_in_km/s": 5.25, "shear_sound_speed_of_a_polycrystal_in_km/s": 2.93, "Debye_mean_of_the_sound_speeds_in_km/s": 3.23, "highest_sound_speed_in_any_direction_in_km/s": 5.56, "lowest_sound_speed_in_any_direction_in_km/s": 2.41, "acoustic_impedance_of_a_polycrystal_in_MRayl": 68.3, "Debye_temperature_from_the_elastic_constants_in_K": 386, "least_lattice_thermal_conductivity_at_300_K_by_Cahill's_model_in_W/(m_K)": 0.89, "lattice_thermal_conductivity_at_300_K_by_Slack's_formula_in_W/(m_K)": null}, "structure": {"cell": {"a": 3.96}, "sites": [["Hf", "1a", 0, 0, 0], ["Rh", "3c", 0, 0.5, 0.5]], "relaxed_in": "BEEF-vdW", "starting_structure": "a measured one from the Crystallography Open Database"}, "notes_on_the_results": {"notes": ["Sound, from the elastic constants by VASP's BEEF-vdW: in a polycrystal 5.25 km/s lengthwise and 2.93 in shear, from a bulk modulus of 210 GPa, a shear modulus of 112 GPa and a density of 13.02 g/cm³. Its acoustic impedance is 68.3 MRayl.", "The three waves' speeds in km/s are 4.88, 3.33 and 3.33 along a. Over all directions they range from 2.41 to 5.56.", "Debye temperature: 386 K, from a mean speed of 3.23 km/s, which is over the single crystal's directions and weights the slowest waves most.", "Cahill's model gives 0.89 W/(m K) at 300 K for the conductivity that its lattice would have as a glass, which is roughly the least that it could have.", "In BEEF-vdW it is a metal, whose electrons carry and scatter heat, so Slack's estimate is left out."]}, "run_times": {"this_calculation": ["The learned potential PET-OMat, finite-difference Hessian to precondition DFT's relaxation, 2 runs (4 atoms): 1 s each on 4 vCPUs (AMD EPYC).", "VASP, BEEF-vdW relaxation in a fixed cell for the elastic constants, 2 runs (4 atoms, 19×19×19 k-mesh, 1 step): 3.9 to 7.9 min each on 16 vCPUs.", "Together these used 3.1 vCPU-hours."]}}